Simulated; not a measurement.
{"material": "amorphous Ge₃₈S₆₂", "family": "infrared chalcogenide glasses", "design": {"base": "S", "second": "Ge", "second_percent": 38, "third": null, "third_percent": 0, "fourth": null, "fourth_percent": 0}, "nominal_atomic_percent": {"Ge": 38.0, "S": 62.0}, "method": "One cell of this glass, which learned potentials quenched from the melt and DFT then relaxed. One cell's values scatter about the glass's. The melts were cooled under a load, which was chosen to bring six trial glasses near their measured densities. So fast a quench leaves more disorder than a real glass has, and the composition may really crystallise or unmix. VASP then calculated the cells in r²SCAN+rVV10 at one k-point, without spin. A cell counts as relaxed if no force is over 0.15 eV/Å. A learned potential proposes how the ions follow a strain or a field, and directions in which it slides are pinned. That can leave one cell's modulus a fifth too high. The moduli are Voigt's averages, an upper bound. Neighbours are counted within 0.4 Å of the sum of their covalent radii but not across four-membered rings, and their means are over the atoms. The mean bond length averages each kind of bond's median. The formation energy is from the elements' crystals and molecules, whose runs had their own cutoff and k-meshes, with no correction. The electrons' responses are plain r²SCAN's. The spectrum is of independent electrons on a finer mesh, with the empty bands raised by HSE06's shift. Tauc's line is fitted where α is 100,000 to 400,000 per cm. The index is at 1550 nm, from that spectrum alone. The index leaves out the defects' absorption, below the Tauc gap or under 0.25 eV in r²SCAN. A nearly gapless cell's index can be a fifth from the others'.", "check_against_measurements": {"summary": "Against measurements on chalcogenide films and glasses, this method's mean error, and its root-mean-square error in a change, were: density 3% low and 4% (32 cases, and 1 with no value); Young's modulus 14% low and 20% (32 cases); index 7% high and 11% (18 cases); dielectric constant κ 4% high and 24% (8 cases, and 2 with no value); Tauc gap 22% low and 29% (27 cases). Over amorphous materials of all sorts, they were 1% high and 2% for 50 bond lengths, and 1% high and 13% for 53 coordination numbers. Between like materials the Tauc gap did no better than predicting no change. There were too few cases to judge dielectric constant κ. No formation energy or thermal conductivity was compared.", "properties": {"density": {"bar": "met", "least_change_taken_as_resolved": "10%"}, "Young's modulus": {"bar": "missed, with an error in a change of 20%, against a bar of 13% and 44% for predicting no change", "least_change_taken_as_resolved": "22%"}, "refractive index": {"bar": "missed, with an error in a change of 11%, against a bar of 3.5% and 22% for predicting no change", "least_change_taken_as_resolved": "13%"}, "mean bond length": {"bar": "missed, with an error in a change of 2.7% among films, against a bar of 2% and 22% for predicting no change", "least_change_taken_as_resolved": "4%"}, "mean coordination number": {"bar": "missed, with an error in a change of 13% (15% among films), against a bar of 10% and 69% for predicting no change", "least_change_taken_as_resolved": "17%"}}, "failed": {"Tauc gap, between like materials": "an error in a change of 29%, against a bar of 9% and 24% for predicting no change"}}, "atoms_in_the_cell": {"Ge": 38, "S": 62}, "density_g_per_cm3": 2.953, "youngs_modulus_gpa": 23.069, "mean_coordination": 2.74, "mean_bond_length_angstrom": 2.257, "formation_energy_ev_per_atom": -0.273, "static_dielectric_constant": 7.781, "refractive_index": 2.25, "tauc_gap_ev": 2.191, "bulk_modulus_gpa": 15.324, "shear_modulus_gpa": 9.234, "electronic_dielectric_constant": 5.153, "hse06_gap_between_levels_at_gamma_ev": 1.742, "failures": [], "structure_from_the_learned_potential": {"cubic_cell_side_angstrom": 13.776, "positions_angstrom": {"Ge": [[0.505, 9.632, 0.405], [7.563, 5.606, 11.434], [1.687, 12.004, 9.499], [8.479, 8.413, 9.183], [10.831, 8.696, 0.206], [8.824, 2.518, 10.065], [5.904, 4.986, 0.311], [4.142, 5.111, 6.068], [8.791, 3.706, 2.1], [13.143, 0.206, 6.27], [8.364, 9.764, 1.613], [6.939, 3.005, 7.169], [4.223, 5.336, 10.594], [11.16, 1.89, 1.578], [11.323, 5.502, 1.792], [7.737, 10.345, 6.259], [3.286, 12.947, 12.242], [13.241, 7.362, 6.285], [0.25, 5.5, 8.995], [10.24, 1.958, 6.937], [10.724, 12.48, 6.032], [5.068, 10.024, 2.257], [0.082, 1.39, 13.425], [4.33, 0.121, 1.218], [2.333, 3.783, 11.322], [1.815, 13.613, 6.652], [2.244, 6.538, 13.46], [6.334, 11.931, 3.248], [5.239, 8.173, 5.219], [11.999, 9.58, 3.83], [2.84, 6.946, 7.057], [0.803, 6.542, 2.927], [3.899, 1.738, 5.895], [2.417, 1.57, 12.581], [13.144, 12.562, 11.294], [2.42, 11.274, 0.141], [10.643, 0.627, 12.331], [11.385, 7.762, 8.998]], "S": [[10.364, 3.661, 0.397], [5.586, 4.685, 7.725], [5.312, 13.119, 13.163], [6.817, 3.098, 1.5], [1.085, 4.679, 12.959], [7.047, 1.73, 8.977], [3.863, 9.486, 4.047], [9.179, 5.735, 2.8], [2.877, 3.557, 5.138], [5.128, 6.113, 4.36], [13.239, 5.248, 6.936], [0.884, 3.475, 9.584], [10.259, 9.067, 10.399], [9.093, 0.185, 6.172], [9.196, 4.699, 10.236], [11.295, 6.663, 13.469], [0.301, 8.861, 2.529], [2.829, 6.558, 1.808], [10.95, 12.598, 11.061], [6.805, 7.425, 10.275], [2.98, 0.06, 4.772], [7.447, 8.404, 5.255], [1.926, 7.008, 9.078], [13.376, 2.016, 1.759], [9.946, 10.432, 5.796], [3.766, 12.079, 10.255], [1.49, 7.796, 5.412], [12.391, 6.245, 10.292], [12.064, 12.733, 7.779], [0.742, 8.021, 12.72], [10.737, 1.956, 9.098], [11.77, 7.396, 4.682], [12.27, 12.934, 4.461], [12.884, 8.916, 7.821], [12.224, 10.412, 13.747], [8.954, 9.689, 13.257], [2.653, 12.555, 1.956], [0.599, 0.149, 9.967], [13.674, 12.927, 13.425], [9.624, 7.18, 7.717], [8.929, 3.708, 6.422], [8.43, 11.771, 2.507], [12.317, 2.277, 6.135], [10.446, 0.004, 0.668], [6.627, 8.448, 1.932], [3.094, 1.196, 7.913], [5.94, 4.06, 11.729], [5.845, 0.292, 2.824], [6.343, 11.922, 5.531], [1.897, 11.494, 7.352], [12.287, 2.115, 11.982], [10.21, 8.669, 2.418], [4.12, 9.779, 0.281], [9.939, 2.208, 3.38], [7.936, 6.073, 13.52], [7.406, 10.279, 8.463], [4.476, 8.423, 7.302], [4.043, 6.924, 12.244], [0.297, 10.652, 10.612], [6.078, 1.816, 5.515], [3.494, 2.133, 0.736], [8.602, 1.431, 11.979]]}}, "structure_relaxed_by_dft": {"cubic_cell_side_angstrom": 13.872, "positions_angstrom": {"Ge": [[0.53, 9.698, 0.425], [7.619, 5.638, 11.466], [1.618, 12.109, 9.582], [8.58, 8.463, 9.216], [10.949, 8.749, 0.231], [8.902, 2.558, 10.119], [5.959, 5.001, 0.28], [4.198, 5.148, 6.139], [8.852, 3.734, 2.101], [13.214, 0.208, 6.361], [8.451, 9.835, 1.619], [6.999, 2.989, 7.214], [4.249, 5.398, 10.638], [11.239, 1.923, 1.589], [11.395, 5.552, 1.816], [7.817, 10.399, 6.269], [3.243, 13.032, 12.366], [13.366, 7.409, 6.32], [0.269, 5.551, 9.066], [10.298, 1.935, 6.99], [10.805, 12.547, 6.068], [5.112, 10.074, 2.283], [0.08, 1.412, 13.519], [4.316, 0.113, 1.242], [2.375, 3.839, 11.418], [1.792, 13.743, 6.723], [2.265, 6.592, 13.558], [6.357, 11.995, 3.261], [5.308, 8.222, 5.257], [12.117, 9.629, 3.848], [2.884, 6.986, 7.109], [0.833, 6.565, 2.958], [3.926, 1.743, 5.971], [2.42, 1.597, 12.693], [13.184, 12.682, 11.392], [2.424, 11.337, 0.166], [10.71, 0.678, 12.423], [11.504, 7.841, 9.044]], "S": [[10.454, 3.695, 0.405], [5.614, 4.642, 7.808], [5.293, 13.204, 13.277], [6.881, 3.108, 1.503], [1.115, 4.721, 13.084], [7.129, 1.735, 9.041], [3.918, 9.529, 4.087], [9.218, 5.764, 2.814], [2.96, 3.584, 5.174], [5.185, 6.149, 4.415], [13.337, 5.291, 7.002], [0.883, 3.524, 9.685], [10.363, 9.143, 10.44], [9.159, 0.155, 6.211], [9.242, 4.749, 10.217], [11.383, 6.719, 13.567], [0.272, 8.882, 2.53], [2.842, 6.621, 1.828], [10.987, 12.733, 11.153], [6.895, 7.489, 10.313], [2.945, 0.1, 4.827], [7.522, 8.442, 5.276], [1.949, 7.074, 9.123], [13.46, 2.017, 1.771], [10.022, 10.499, 5.767], [3.698, 12.178, 10.354], [1.534, 7.826, 5.451], [12.518, 6.344, 10.362], [12.118, 12.81, 7.848], [0.768, 8.092, 12.817], [10.809, 1.958, 9.15], [11.889, 7.442, 4.71], [12.38, 13.023, 4.526], [13.011, 8.986, 7.848], [12.34, 10.471, 13.851], [9.075, 9.771, 13.367], [2.654, 12.627, 1.986], [0.546, 0.166, 10.05], [13.708, 13.044, 13.53], [9.75, 7.237, 7.758], [8.986, 3.682, 6.436], [8.45, 11.861, 2.486], [12.379, 2.286, 6.198], [10.494, 0.045, 0.664], [6.695, 8.524, 1.917], [3.078, 1.225, 7.981], [6.0, 4.089, 11.745], [5.82, 0.264, 2.873], [6.405, 11.975, 5.55], [1.865, 11.612, 7.425], [12.386, 2.14, 12.058], [10.28, 8.714, 2.435], [4.137, 9.845, 0.31], [10.016, 2.234, 3.394], [7.998, 6.099, 13.559], [7.493, 10.324, 8.479], [4.539, 8.464, 7.343], [4.057, 6.969, 12.322], [0.219, 10.76, 10.705], [6.115, 1.749, 5.599], [3.492, 2.142, 0.78], [8.682, 1.521, 12.071]]}}, "run_times": ["melt and quench on a learned NEP in LAMMPS, and an anneal on PET-MAD-S 1.6, 6 runs (100 atoms): 1,472 to 1,489 s each on 4 vCPUs (AMD EPYC).", "r²SCAN+rVV10 relaxation in VASP, 6 runs (100 atoms): 249 to 1,315 s each on 16 vCPUs (AMD EPYC).", "r²SCAN response to a field in VASP, 4 runs (100 atoms): 915 to 2,275 s each on 16 vCPUs (AMD EPYC, Intel Xeon).", "r²SCAN+rVV10 force constants in VASP, 4 runs (100 atoms): 551 to 706 s each on 16 vCPUs (AMD EPYC, Intel Xeon).", "r²SCAN+rVV10 elastic constants in VASP, 6 runs (100 atoms): 614 to 1,241 s each on 16 vCPUs (AMD EPYC, Intel Xeon).", "HSE06 levels in VASP, 4 runs (100 atoms): 120 to 204 s each on 16 vCPUs (AMD EPYC).", "r²SCAN optical spectrum in VASP, 4 runs (100 atoms): 381 to 603 s each on 16 vCPUs (AMD EPYC)."]}